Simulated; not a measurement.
{"material": "amorphous SrTiO₃", "defect": "Al in place of Ti", "method": "These results are calculated by density functional theory, in the hybrid HSE06 unless a key names another functional. The film is modelled by 6 periodic cells, with no surface, which were chosen from 8 for a low energy and a wide gap. First the learned potential PET-MAD-S 1.6 quenched them from the melt at about 60 K/ps, with springs to keep hot anions from pairing. r²SCAN then aged each by keeping whichever of over 100 local disturbances lowered it, and r²SCAN+rVV10 relaxed it to zero stress. Plain r²SCAN then relaxed its atoms once more. Each site is a random Ti atom of a cell. The film only relaxes about the defect, and isn't melted or annealed with it, so an impurity that was there during growth may be bonded otherwise. Our plane-wave PAW DFT code relaxed each charge at fixed volume and spin, first in r²SCAN (500 eV) from distorted starts and from the neighbouring charges' structures, and then in HSE06 (450 eV) from the best of those, at Γ. Spin–orbit coupling and zero-point motion are left out. Charged cells have Kumagai and Oba's correction, and vertical levels that of Gake et al., both in our own code, with the film's dielectric constants from perturbation theory in r²SCAN, at Γ in one to three of its cells.", "known_error": "In our tests, mostly on vacancies, H and main-group guests in oxides and nitrides, a site's thermodynamic level in HSE06 moved by 0.05 eV in VASP at the same structures (root mean square), by 0.2 in a cell four times as large, and by 0.2 with 60% more starts, which moved a mean of six sites by 0.1. Most hardly moved, and a few by 1 eV or more. Those starts moved HSE06's vertical levels by 0.4 eV, and formation energies in both HSE06 and r²SCAN by 0.2, apart from two sites in Si₃N₄. Where we compared them, HSE06's gaps of such cells lay from about 1.5 eV under measured ones (SiO₂ and AlN) to about 1 over (Nb₂O₅), so whether a level near an edge is in a real film's gap isn't settled.", "check_against_measurements": "In HSE06, eleven vertical levels in amorphous oxides were 0.9 eV from measured absorption, photoemission and detrapping energies (root mean square), which misses our bar of 0.6, though an absorption also has the attraction that these leave out. The error in a change was 1.2 eV, against 2.1 for predicting none. HSE06's thermodynamic levels in two silicate glasses failed against redox potentials in melts: under 80% of pairs were in order, and changes were worse than predicting none. A melt compensates each charge and these cells don't, and the errors follow the defect's charge, by about 1 eV for each unit.", "definitions": "A level is the Fermi level at which two relaxed charges are equal in energy, whatever barrier lies between them. A vertical level keeps the atoms of its first charge, and has no attraction between electron and hole. Each method's edges are its own highest filled and lowest empty levels of the same cell with nothing added. They can be tail states, and they and the film's own traps can lie on the miscoordinated atoms that a fast quench leaves. U is the level at which a charge gains an electron less that at which it loses one. It is given only at sites where every carrier is on or beside the defect, and the spin on the Al changes in both steps with no bond between anions made or broken, so its mean needn't be the difference of the mean levels. A carrier counts as spread if under about half of it lies in a sphere of 15 atoms' volume. So small a cell can't hold a shallow, hydrogen-like state. A state with no unpaired electron is spin-restricted. Each method has its own state of each charge, which is the lowest that it found, except that one with a spread carrier has to be 0.7 eV lower to count, and one with a carrier trapped elsewhere 0.5 eV. Charges that weren't tried can be lower, as the film itself can trap further carriers. A bond is any contact within 0.45 Å of the covalent radii's sum that no third atom bridges at over 80°. Formation energies have the Fermi level at the method's own valence edge, and exchange atoms with fcc Al and ω-Ti. They leave out what the glass itself gained, where undoing the defect shows a gain. If the Al held all the change, its formal valence would be the charge plus 4. An atom's spin or share is that in its Voronoi cell.", "charges_tried": ["0", "−1"], "site": "5 of 6", "place_angstrom": [7.4, 1.41, 10.54], "bonds_of_the_Ti_that_was_there_in_r2scan": "O at 1.77, O at 1.84, O at 1.90, O at 1.95, O at 2.14 Å", "the_host_cells_atoms_by_number_of_bonds_in_r2scan": {"O": {"3": 14, "4": 40, "5": 9}, "Sr": {"4": 1, "6": 6, "7": 7, "8": 6, "9": 1}, "Ti": {"4": 6, "5": 13, "6": 2}}, "structure_before_relaxing_made_from_the_r2scan_host": {"lattice_angstrom": [[11.443, -0.013, 0.258], [-0.013, 11.755, 0.072], [0.257, 0.072, 11.609]], "positions_angstrom": {"O1": [4.34, 10.7, 6.06], "O2": [10.45, 4.38, 7.24], "O3": [7.35, 6.31, 5.52], "O4": [7.65, 3.07, 11.07], "O5": [8.43, 11.63, 3.08], "O6": [7.94, 4.73, 8.48], "O7": [0.7, 8.06, 2.17], "O8": [5.87, 0.9, 9.44], "O9": [1.6, 5.86, 6.23], "O10": [5.64, 9.7, 1.68], "O11": [1.73, 10.76, 7.33], "O12": [8.86, 8.79, 3.14], "O13": [4.1, 3.38, 1.82], "O14": [6.1, 6.74, 1.42], "O15": [4.25, 10.27, 8.9], "O16": [2.01, 8.02, 4.52], "O17": [1.62, 9.99, 0.01], "O18": [11.07, 3.3, 2.22], "O19": [4.12, 8.38, 11.64], "O20": [3.61, 1.68, 7.8], "O21": [8.29, 1.1, 8.62], "O22": [6.29, 0.63, 0.4], "O23": [1.92, 2.21, 3.44], "O24": [10.92, 5.05, 10.88], "O25": [8.32, 4.06, 1.99], "O26": [9.1, 7.48, 9.55], "O27": [6.93, 8.7, 7.88], "O28": [6.78, 1.25, 5.83], "O29": [1.42, 7.29, 11.26], "O30": [10.83, 2.08, 9.35], "O31": [1.5, 4.2, 8.92], "O32": [3.28, 1.31, 10.6], "O33": [2.77, 9.96, 2.52], "O34": [6.41, 3.87, 4.33], "O35": [11.38, 11.18, 10.35], "O36": [10.83, 11.77, 7.63], "O37": [3.12, 6.99, 1.96], "O38": [9.72, 2.62, 4.62], "O39": [10.05, 9.52, 0.48], "O40": [3.29, 8.16, 7.22], "O41": [9.75, 6.94, 1.4], "O42": [9.05, 0.6, 10.99], "O43": [6.82, 9.38, 10.59], "O44": [9.16, 10.25, 9.05], "O45": [3.76, 3.14, 5.32], "O46": [4.75, 3.79, 9.49], "O47": [4.45, 5.95, 5.08], "O48": [1.23, 6.91, 8.7], "O49": [-0.01, 8.61, 6.85], "O50": [5.95, 3.65, 6.85], "O51": [1.03, 10.86, 4.77], "O52": [1.07, 2.55, 6.78], "O53": [9.89, 10.51, 5.44], "O54": [0.07, 0.87, 0.72], "O55": [2.14, 4.75, 11.5], "O56": [11.34, 10.33, 2.57], "O57": [6.95, 10.01, 5.02], "O58": [4.85, 1.55, 3.76], "O59": [4.7, 8.03, 3.62], "O60": [6.16, 5.99, 10.2], "O61": [2.41, 4.99, 3.53], "O62": [5.42, 6.05, 7.55], "O63": [10.15, 5.37, 3.9], "Sr64": [5.04, 10.84, 3.7], "Sr65": [5.62, 8.16, 5.9], "Sr66": [10.92, 0.76, 3.5], "Sr67": [7.92, 6.43, 3.09], "Sr68": [4.25, 5.22, 0.27], "Sr69": [1.53, 0.77, 8.87], "Sr70": [3.31, 4.34, 7.3], "Sr71": [9.17, 6.46, 7.28], "Sr72": [0.46, 4.13, 4.95], "Sr73": [6.42, 2.5, 1.97], "Sr74": [8.48, 2.77, 6.85], "Sr75": [2.6, 0.95, 5.59], "Sr76": [4.97, 7.93, 9.34], "Sr77": [6.53, 11.28, 7.51], "Sr78": [7.78, 10.48, 0.9], "Sr79": [8.44, 5.74, 11.17], "Sr80": [11.22, 8.72, 9.87], "Sr81": [4.69, 10.92, 11.26], "Sr82": [1.95, 2.4, 0.84], "Sr83": [0.48, 5.67, 1.74], "Sr84": [10.16, 2.73, 11.69], "Ti85": [1.54, 7.42, 6.98], "Ti86": [4.41, 1.97, 9.35], "Ti87": [3.33, 3.31, 3.5], "Ti88": [9.64, 3.79, 3.23], "Ti89": [9.81, 0.26, 9.21], "Ti90": [7.98, 8.91, 9.33], "Ti91": [11.54, 3.4, 8.27], "Ti92": [1.34, 9.54, 3.39], "Ti93": [11.37, 10.42, 6.56], "Ti94": [3.36, 10.01, 7.39], "Ti95": [6.2, 4.89, 8.77], "Ti96": [5.63, 2.43, 5.22], "Ti97": [8.51, 10.29, 4.24], "Ti98": [2.12, 8.31, 0.69], "Ti99": [4.94, 8.05, 1.75], "Ti100": [3.2, 6.8, 3.87], "Ti101": [0.03, 10.91, 0.3], "Ti102": [1.11, 5.52, 10.19], "Ti103": [10.31, 8.51, 1.99], "Ti104": [5.98, 5.17, 5.72], "Al105": [7.4, 1.41, 10.54]}}, "gap_in_hse06_ev": 4.97, "gap_in_r2scan_ev": 3.64, "levels": [{"charges": "0/−1", "above_valence_edge_in_hse06_ev": 1.13, "below_conduction_edge_in_hse06_ev": 3.84, "above_valence_edge_in_r2scan_ev": 0.54, "notes_on_hse06": ["Here the spin changes on the atoms beside the Al, and hardly on the Al itself."]}], "vertical_levels": [{"from_charge": "0", "to_charge": "−1", "above_valence_edge_in_hse06_ev": 3.13, "below_conduction_edge_in_hse06_ev": 1.84}, {"from_charge": "−1", "to_charge": "0", "above_valence_edge_in_hse06_ev": -0.04, "below_conduction_edge_in_hse06_ev": 5.01, "notes_on_hse06": ["Here it lies within the valence band."]}], "states_in_hse06": [{"charge": "0", "unpaired_electrons": 1, "carriers": "on or beside the defect", "lowest_of_the_charges_tried_at_fermi_levels": "below 1.13 eV", "formation_energy_in_r2scan_ev": 3.39, "bonds_of_the_added_Al": "O at 1.82, O at 1.82, O at 1.83, O at 1.84, O at 1.95 Å", "atoms_with_most_spin": [{"atom": "O4", "spin": 0.8, "from_the_added_atom_angstrom": 1.8, "bonds": "Al at 1.83, Sr at 2.68, Sr at 2.87 Å"}, {"atom": "O22", "spin": 0.14, "from_the_added_atom_angstrom": 1.8, "bonds": "Al at 1.82, Sr at 2.37, Sr at 2.47, Sr at 2.60 Å"}], "other_minima": [{"uncorrected_energy_over_this_in_hse06_ev": 0.12, "unpaired_electrons": 1}], "unpaired_electrons_tried_in_either_method": [1], "starts": {"HSE06": 4, "r²SCAN": 11}, "largest_force_ev_per_angstrom": 0.034, "relaxed_positions_of_atoms_that_moved_over_0.15_angstrom": {"O4": [7.63, 3.07, 10.76], "O22": [6.38, 0.82, 0.3], "Al105": [7.44, 1.3, 10.33]}}, {"charge": "−1", "unpaired_electrons": 0, "lowest_of_the_charges_tried_at_fermi_levels": "above 1.13 eV", "formation_energy_in_r2scan_ev": 3.93, "correction_included_in_hse06_ev": 0.17, "bonds_of_the_added_Al": "O at 1.74, O at 1.77, O at 1.78, O at 1.78 Å", "unpaired_electrons_tried_in_either_method": [0], "starts": {"HSE06": 1, "r²SCAN": 7}, "largest_force_ev_per_angstrom": 0.01, "relaxed_positions_of_atoms_that_moved_over_0.15_angstrom": {"O1": [4.53, 10.65, 6.01], "O4": [7.56, 3.2, 11.22], "O5": [8.37, 11.44, 3.13], "O8": [6.1, 1.07, 9.52], "O10": [5.73, 9.72, 1.81], "O11": [1.92, 10.82, 7.21], "O12": [9.06, 8.63, 3.35], "O18": [11.07, 3.32, 2.06], "O21": [8.58, 0.98, 7.99], "O22": [6.21, 0.69, 0.63], "O28": [6.61, 1.22, 5.64], "O33": [2.76, 9.77, 2.32], "O36": [11.02, 11.58, 7.73], "O42": [8.81, 0.73, 10.73], "O51": [1.2, 10.84, 4.69], "O53": [10.1, 10.62, 5.4], "O57": [7.21, 9.94, 5.2], "O58": [4.76, 1.72, 3.68], "Sr64": [5.7, 11.22, 3.76], "Sr73": [6.33, 2.75, 1.92], "Sr74": [8.43, 2.84, 6.61], "Ti93": [11.56, 10.42, 6.54], "Ti94": [3.52, 10.06, 7.36], "Ti97": [8.71, 10.18, 4.32], "Al105": [7.22, 1.53, 10.83]}}]}